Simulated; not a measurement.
{"formula": "CaLaCu2", "space_group": "P6_3/mmc", "property": "electric field gradients and quadrupole couplings", "method": {"name": "r²SCAN", "program": "dft", "known_error": "In our tests on 74 crystals, 83 quadrupole couplings of various elements lay typically 10% from the measured ones, and within 25% four times in five, though small ones can be far off."}, "notes": ["The gradients are for atoms at rest. Vzz is the tensor's principal value of largest size. A coupling is the size of eQVzz/h, for the isotope's tabulated quadrupole moment Q (Stone, IAEA, INDC(NDS)-0833, 2021)."], "caution": "Some of these results are doubtful; see the notes after them.", "values": {"sites": {"Ca": {"Vzz_1e21_V_per_m2": 2.55, "asymmetry": 0.0, "isotope": "43Ca", "quadrupole_coupling_size_MHz": 2.51, "highest_NQR_line_MHz": 0.538}, "La": {"Vzz_1e21_V_per_m2": -2.01, "asymmetry": 0.0, "isotope": "139La", "quadrupole_coupling_size_MHz": 10.0, "highest_NQR_line_MHz": 2.15}, "Cu": {"Vzz_1e21_V_per_m2": -0.36, "asymmetry": 0.0, "Vzz_axis": "along c (towards a neighbouring Cu)", "isotope": "63Cu", "quadrupole_coupling_size_MHz": 1.91, "highest_NQR_line_MHz": 0.957}}}, "structure": {"cell": {"a": 5.046, "c": 8.516}, "sites": [["Ca", "2a", 0, 0, 0], ["La", "2c", "1/3", "2/3", 0.25], ["Cu", "4f", "1/3", "2/3", 0.6058]], "relaxed_in": "r²SCAN", "starting_structure": "a guess, made by putting other elements into another crystal's structure, and relaxing or resizing it with learned potentials"}, "ground_state": {"method": "r²SCAN", "program": "dft", "energy_above_hull_meV_per_atom": 55, "magnetic_order": "none"}, "notes_on_the_results": {"notes": ["At Cu, a coarser mesh of k-points changes the gradient by 7%.", "By Löwdin's projections, Cu's d orbitals hold 9.73 electrons, and dxy + dx²−y² − (dxz + dyz)/2 − dz² is +0.01, with z along the axis of Vzz. These counts move charge from anions to cations, so they compare only between sites with like neighbours, and to about 0.03 electron. A positive imbalance makes Vzz more positive, but uneven p orbitals, which aren't counted, often outweigh it.", "At Ca and La, a coarser mesh of k-points may change the gradient by up to a quarter, or by 0.04 × 10²¹ V/m² where it is small.", "The remaining notes are on the crystal's structure and ground state.", "Another structure of this formula, one built by analogy with a form of LaEuCu₂, in space group P2_1/m, lies 51 meV per atom below the crystal."]}, "run_times": {"this_property": ["r²SCAN single point with electric field gradients (8 atoms, 2,560 k-points): 21 s on 16 vCPUs (Intel Xeon).", "r²SCAN single point with electric field gradients (8 atoms, 1,352 k-points): 48 s on 4 vCPUs (Intel Xeon).", "r²SCAN single point (8 atoms, 600 k-points): 41 s on 4 vCPUs (Intel Xeon).", "Together these used 12 vCPU-minutes."]}}